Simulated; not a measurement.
{"formula": "Mg3Au3Al2", "space_group": "P6_3/mcm", "property": "Bader charges", "method": {"name": "r²SCAN, with Bader's analysis of the density", "program": "our DFT code", "known_error": "In our tests on over 100 crystals, our DFT code's and VASP's mean charges of an element differed by 0.01 e in the median, and by about 0.3 e at most, in perchlorates, where our DFT code's match a calculation with all the electrons."}, "notes": ["A Bader charge is not an oxidation state: in a salt it's usually smaller, and in an alloy it also counts how the atoms share the space.", "Our own script averages the atoms' charges, and gives any maximum of the density on a bond between two like atoms of a non-metal or metalloid to those atoms.", "Electrons between the atoms, as in an electride, count as an atom's unless the density has a maximum there.", "The values leave out spin–orbit coupling."], "values": {"mean_charges_e": {"Mg": 1.55, "Au": -2.48, "Al": 1.4}, "mean_basin_volumes_Å3": {"Mg": 7.0, "Au": 34.3, "Al": 9.3}}, "structure": {"cell": {"a": 7.859, "c": 5.325}, "sites": [["Mg", "6g", 0.2495, 0, 0.25], ["Au", "6g", 0.6033, 0, 0.25], ["Al", "4d", "1/3", "2/3", 0]], "relaxed_in": "r²SCAN", "starting_structure": "a calculated one from the Alexandria database"}, "ground_state": {"method": "r²SCAN", "program": "our DFT code", "energy_above_hull_meV_per_atom": 29, "magnetic_order": "none"}, "run_times": {"this_property": ["Our DFT code, r²SCAN single point with Bader charges (16 atoms, 490 k-points): 11 s on 16 vCPUs (AMD EPYC)."]}}